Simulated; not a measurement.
{"fragment": "Hf(N(CH3)2)3(NH3)", "formula": "HfC6H21N4", "face": "HfN(100)", "about": "Part of a network of reactions for the thermal atomic layer deposition of HfN on itself. The slab was cut from the crystal at rev-vdW-DF2's lattice (a = 4.529 Å), and is 6.9 Å thick, with its lowest 50% of atoms held and Hf and N outermost. In rev-vdW-DF2 it had the lowest surface energy of 6 endings with the film's own formula, of 6 low-index faces that aren't polar, each in its smallest cell. In rev-vdW-DF2's tests of this slab with Cl, CO and an adatom, a finer k-mesh than the energies' moved an energy of adsorption by up to 0.02 eV (1.1%), a wider cell (where the site was the same) by 0.01 eV (0.6%), and more held layers by 0.07 eV (3.0%), where the percentages are of those energies' mean size. Its low work function can bring the program's warning of density in the vacuum, but 7.5 Å more vacuum moved the energies of NH₃, NH₂ and Br by at most 0.001 eV (0.1% of their binding). Vibrations are taken on a rigid slab, so by the reduced mass the stretch of a bond to one of its N, other than H's, can be a quarter or more too low.", "method": "Plane-wave PAW DFT. rev-vdW-DF2 made the structures and vibrations, from starts that learned potentials proposed, and r²SCAN+rVV10, optB88-vdW and RPBE are single points on those structures. optB88-vdW is close kin to rev-vdW-DF2, so their agreement shows little, and RPBE has no dispersion, so it binds large fragments too weakly. A star marks what is adsorbed. Each fragment is alone in its cell on a clean face, where a film that grows is crowded and rough. Energies are electronic, with no zero-point energy unless they say so. The slab is Hf60N60, with its lowest 60 atoms held, in a cell of 1.54 nm² by 25 Å, with a dipole correction. Its k-mesh is 2×2 shifted for structures and 3×3 shifted for energies, which are extrapolated from a Gaussian smearing of 0.2 eV. Each energy had a search for lower electronic states. rev-vdW-DF2's also tested for a magnet, and the other methods have spin only where it found one. Free molecules and solids were relaxed in rev-vdW-DF2 too, in cells and meshes of their own, and each method has one cutoff for them and the slab. Atoms count as bonded within 1.22 times the sum of their covalent radii plus 0.1 Å, and hollows of different stacking aren't told apart. Wavenumbers are with the slab held still, so by the reduced mass the stretch of a bond to one of its atoms is too low, by up to about half where that atom is much the lighter.", "search": "The learned potential PET-MAD relaxed 112 starts, which were made by docking it at random sites. It then tried 96 changes to the lowest. Another learned potential relaxed 144 more starts. DFT relaxed 3 of the proposed structures.", "known_errors": ["Against 9 binding energies of H, O and small molecules on Ru, Rh and Ir, derived from measurements, the mean absolute error was 0.33 eV (29% of the mean size) in rev-vdW-DF2, 0.49 (43%) in r²SCAN+rVV10, 0.33 (29%) in optB88-vdW and 0.29 (25%) in RPBE. In rev-vdW-DF2, all of them were too strong. RPBE's error is mostly that of NH₃ and two alkanes, which it binds too weakly or not at all. In rev-vdW-DF2, 7 differences between them of over 0.2 eV (0.61 on average) were 25% off, and 100% had the right sign. So rev-vdW-DF2 missed our pass mark (0.2 eV and 25%, with differences under 50% off and 85% right in sign). Trends between faces are barely tested. No measured case had a halogen, a precursor or a large ligand, or was on Mo or a compound.", "In all 26 whole reactions that were checked against tabulated enthalpies (of metal halides, carbonyls and RuO₄), all four methods put the way from the gaseous precursor to the film too far uphill, by a mean 1.6 to 1.9 eV a molecule (47% to 57% of the mean size). Their spread doesn't show this error, and how it's shared among the steps is unknown.", "A random 75 early fragments were searched again, about three times as hard and from another seed. In rev-vdW-DF2 that found a state over 0.1 eV lower (3% of a mean formation energy) in 6 of them, by at most 0.8 eV. The larger ones among them had had about 50 to 65 starts on PET-MAD, where later ones have 112."], "first_starts_that_became_something_else_on_PET-MAD": {"Hf(N(CH3)2)3* + NH3*": 42}, "formation_energy_eV": {"reaction": "Hf(solid) + 6 CH4(g) + 4 NH3(g) → Hf(N(CH3)2)3(NH3)* + 7.5 H2(g)", "rev-vdW-DF2": 1.24, "r²SCAN+rVV10": 1.3, "optB88-vdW": 0.72, "RPBE": 5.63, "range": "4.91 eV, 221% of their mean size (0.58 eV without RPBE)", "signs": "agree"}, "in_rev-vdW-DF2": {"bonded": "Hf to 4 Hf and 1 N; N to 1 Hf (×3)", "bonds_to_the_slab_Å": {"Hf1–N(s)": [2.17], "Hf1–Hf(s)": [3.1, 3.11, 3.16, 3.27], "N6–Hf(s)": [2.29], "N15–Hf(s)": [2.34], "N24–Hf(s)": [2.37]}, "own_bonds_Å": {"Hf1–N6": 2.28, "C2–N6": 1.47, "N6–C7": 1.47, "Hf1–N15": 2.33, "C11–N15": 1.47, "N15–C16": 1.47, "Hf1–N24": 2.23, "C20–N24": 1.46, "Hf1–C25": 2.66, "N24–C25": 1.46, "Hf1–H28": 2.29, "C25–H28": 1.15, "Hf1–N29": 2.41}, "bader_charge_e": -0.51, "bader_charges_e": {"Hf1": 1.82, "C2": 0.3, "N6": -1.2, "C7": 0.29, "C11": 0.29, "N15": -1.2, "C16": 0.32, "C20": 0.34, "N24": -1.22, "C25": 0.26, "N29": -1.07}, "work_function_eV": {"clean": 2.87, "with_it": 2.07}, "d_band_centre_of_the_bonded_atoms_when_clean_eV": 1.44, "largest_move_of_a_slab_atom_Å": 0.18, "wavenumbers_cm-1": "58 70 76 86 95 101 116 118 132 149 158 159 177 191 199 210 216 229 238 245 248 254 266 294 299 322 349 362 379 391 409 458 487 503 519 522 889 895 899 1006 1011 1032 1063 1063 1068 1081 1090 1099 1109 1111 1117 1168 1177 1186 1187 1307 1360 1365 1384 1386 1392 1400 1402 1409 1414 1422 1426 1429 1433 1439 1445 1469 1485 1590 1596 2416 2755 2799 2802 2811 2814 2817 2827 2830 2858 2871 2886 2890 2939 2947 2996 3046 3092 3306 3411 3414", "poses_and_their_eV_above_it_on_the_structures_mesh": [["Hf to 4 Hf and 1 N; N to 1 Hf (×3)", 0.0], ["Hf to 4 Hf and 1 N; N to 1 Hf (×2)", 0.18]], "structure_Å": "Hf1 0.00 0.00 2.17; C2 0.58 3.24 2.84; H3 1.34 4.04 2.74; H4 -0.33 3.55 2.33; H5 0.36 3.16 3.93; N6 1.10 1.99 2.28; C7 2.43 1.79 2.89; H8 2.37 1.67 4.00; H9 2.94 0.93 2.46; H10 3.06 2.69 2.72; C11 -3.02 -0.06 2.96; H12 -2.79 -1.07 2.58; H13 -2.95 -0.07 4.07; H14 -4.09 0.16 2.73; N15 -2.12 0.94 2.36; C16 -2.51 2.22 2.98; H17 -2.24 2.27 4.06; H18 -2.05 3.07 2.47; H19 -3.61 2.36 2.92; C20 3.01 -1.50 3.06; H21 3.43 -2.52 2.97; H22 3.75 -0.82 2.60; H23 2.94 -1.25 4.14; N24 1.72 -1.41 2.39; C25 0.82 -2.40 2.97; H26 0.87 -2.41 4.08; H27 0.99 -3.44 2.61; H28 -0.26 -2.22 2.65; N29 -0.06 0.13 4.57; H30 -0.31 1.09 4.84; H31 -0.76 -0.48 5.01; H32 0.84 -0.08 5.02; Hf(s) -2.07 1.09 0.03; Hf(s) 1.10 1.91 -0.01; Hf(s) -1.28 -2.03 -0.05; Hf(s) 1.86 -1.26 0.02; N(s) -0.08 -0.04 0.00"}, "run_times": ["a search for a fragment's poses with the learned potential PET-MAD (152 atoms): 2,439 s on 16 vCPUs (Intel Xeon).", "relaxations with a learned potential, and not DFT (152 atoms): 32 s on one shared H100.", "rev-vdW-DF2 relaxation of a slab, 4 runs (120 to 152 atoms): 125 to 3,155 s each on 16 vCPUs (AMD EPYC, Intel Xeon).", "a run of the DFT code that needed more memory, 2 runs (120 to 152 atoms): 306 to 1,107 s each on 16 vCPUs (Intel Xeon).", "rev-vdW-DF2 single point on a slab, with a search for lower electronic states, 2 runs (120 to 152 atoms): 752 to 928 s each on 32 vCPUs (AMD EPYC).", "r²SCAN+rVV10 single point on a slab, with a search for lower electronic states, 2 runs (120 to 152 atoms): 631 to 899 s each on 16 vCPUs (AMD EPYC, Intel Xeon).", "optB88-vdW single point on a slab, with a search for lower electronic states, 2 runs (120 to 152 atoms): 219 to 276 s each on 16 vCPUs (AMD EPYC, Intel Xeon).", "RPBE single point on a slab, with a search for lower electronic states, 2 runs (120 to 152 atoms): 162 to 189 s each on 16 vCPUs (AMD EPYC).", "rev-vdW-DF2 single point on a slab, with a search for lower electronic states (120 atoms): 70 s on 16 vCPUs (AMD EPYC).", "rev-vdW-DF2 force constants of an adsorbate by finite differences in the DFT code, 6 runs (152 atoms): 1,605 to 7,004 s each on 16 vCPUs (AMD EPYC, Intel Xeon)."]}